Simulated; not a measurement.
{"material": "amorphous SiO₂/largely crystalline HfO₂ with an oxide layer of 75% Mo and 25% Tc", "family": "dipole layers between amorphous silica and largely crystalline hafnia", "design": {"dopant": "Tc", "codopant": "Mo", "share": 75}, "added_cations_1e14_per_cm2": {"Mo": 5.44, "Tc": 1.81}, "method": "Learned potentials made this structure. NEP89 quenched the two films, and PET-MAD relaxed them, and then, with every mass set to 25 u, melted the middle of the stack at 5000 K, held it at 3200 K for 4.5 ps, cooled it to 1400 K in 9 ps and then to 100 K, and relaxed it. r²SCAN at 500 eV (PAW, Γ point, dipole correction) then relaxed it for up to 12 steps, towards 0.12 eV/Å. Atoms tagged 0 stayed where the potentials put them, and those tagged 2 moved as one body. The undoped stacks' and crystalline oxides' values were calculated beforehand in the DFT code, with the same PAW files. A threshold shift is the vacuum step of a blank, which is the same stack with a layer of HfO₂, less this stack's. In trials with Tc alone, no chain of bonds joined the silica to the hafnia in 8 of 11 cells. The shift of such a cell is that of two separate faces with the oxide between them, and not of a bonded gate stack.", "check_against_measurements": "This method missed its check: for six elements, differences between mean shifts were 0.32 V off, where 0.25 was allowed and predicting no change gives 0.44. That supports a large change's direction, and not its size. The other quantities are unchecked. No measured shift was compared for Mo. No measured shift was compared for Tc.", "limits": "There is no silicon channel, gate metal or fixed charge, and the layer was put at the interface by hand. The potentials have no explicit long-range electrostatics. PET-MAD's energies favour large dipoles more than r²SCAN's do, so it probably exaggerates differences between layers. The slab's free faces can set its gap. The melt's height is fixed by an assumed volume for each oxide, which the added thickness mostly repeats.", "note": "This is one small glass. Its step scatters from glass to glass by 0.6 to 1.2 V, depending on the layer, so only the mean of many is a prediction. A state's shares are as the DFT code divides it among the atoms, and another division would give other shares.", "zero_of_the_shifts": "The blank only adds HfO₂ to HfO₂, which should shift nothing, yet its vacuum step lies 0.26 ± 0.05 V from that of the stack with no layer, for an unknown cause. So the zero of these shifts is unsure by about that much, and those from the blank were mostly more negative than the measured ones.", "r2SCAN": {"vacuum_step_hafnia_less_silica_eV": -1.408, "slab_gap_eV": 1.776, "highest_filled_state_shares": {"O": 0.96, "Si": 0.0, "Hf": 0.04, "Mo": 0.0, "Tc": 0.0}, "lowest_empty_state_shares": {"O": 0.49, "Si": 0.01, "Hf": 0.0, "Mo": 0.01, "Tc": 0.49}, "threshold_shift_V": 0.118, "largest_force_left_eV_per_angstrom": 1.024, "dopants": {"Mo": {"effective_coordination_number": 3.86, "oxygen_bond_angstrom": 1.782, "share_of_its_oxygens_on_Si": 0.04, "share_of_its_oxygens_on_Hf": 0.52}, "Tc": {"effective_coordination_number": 3.87, "oxygen_bond_angstrom": 1.718, "share_of_its_oxygens_on_Si": 0.25, "share_of_its_oxygens_on_Hf": 0.12}}, "Si_O_Si_bridges": 47, "oxygens_on_one_Si": 3, "O_O_bonds": 0}, "structure_from_the_learned_potentials": {"cell_angstrom": [10.5, 10.5, 31.0], "elements": "O O O Si O Si Si Si Si O O O Si O O Si O O Si O Si O O Si O Si O Si O Si O O O O O Si O O Si O Si O O O O O O Si O O O O O O O Si O Si Si Si Si O Si O O O O O Si O O O O Hf O Hf Hf O O O O O O O O O Hf Hf O O O Hf O Hf O O O O Hf O Hf O O O Hf O Hf Hf O O O O Hf Hf Hf O Hf Hf O Hf O O O Hf Hf Hf O O O Hf O Hf O O O O O O O O Hf O O O O O O O O Mo O O Mo O O O O Mo O O O Mo O O O O O O O O O Mo Tc O Mo O Tc", "tags": "101001111001011111000011000010001111110101010010000100011110101101010100221221221222211121211122222122112111212212211112111122121221112121111222111111111111111111111111111111111", "positions_angstrom": [[3.506, 5.62, 9.377], [8.64, 5.703, 7.403], [2.027, 9.766, 9.051], [5.654, 4.928, 6.593], [6.681, 10.021, 8.702], [5.347, 0.35, 8.523], [9.472, 2.064, 12.774], [2.502, 4.588, 11.71], [1.965, 5.064, 9.065], [6.353, 4.644, 8.039], [8.553, 8.902, 7.284], [0.808, 2.194, 12.248], [1.719, 0.686, 8.384], [7.195, 0.914, 11.127], [8.078, 6.075, 11.634], [8.348, 10.265, 11.295], [4.368, 9.655, 7.974], [9.486, 0.496, 12.185], [2.967, 1.622, 5.814], [2.766, 3.223, 5.504], [8.082, 9.222, 8.782], [2.188, 3.916, 7.872], [7.795, 7.733, 9.436], [1.99, 1.869, 11.176], [8.873, 7.211, 5.255], [7.969, 4.474, 8.249], [9.904, 9.843, 5.243], [2.728, 4.519, 6.457], [9.324, 3.59, 12.055], [0.227, 0.651, 5.784], [0.451, 7.987, 6.625], [4.494, 1.259, 5.321], [6.784, 3.638, 11.544], [9.03, 10.006, 9.824], [8.493, 4.419, 9.731], [3.248, 8.768, 8.742], [1.459, 1.672, 9.658], [5.767, 6.817, 10.821], [8.563, 2.838, 5.862], [2.871, 0.618, 11.714], [8.208, 5.837, 5.832], [4.752, 0.784, 9.973], [2.876, 1.287, 7.409], [5.201, 1.76, 12.464], [8.455, 3.114, 7.475], [5.592, 3.574, 5.727], [10.178, 2.212, 14.298], [9.53, 8.482, 6.071], [0.432, 0.506, 7.4], [6.58, 5.996, 5.784], [1.726, 0.815, 5.122], [1.367, 4.797, 10.548], [4.114, 5.325, 6.718], [0.811, 6.047, 8.411], [7.326, 1.817, 5.446], [7.32, 7.359, 10.943], [4.984, 9.711, 12.298], [4.484, 0.594, 11.573], [4.182, 6.592, 10.537], [1.43, 6.865, 7.159], [6.749, 2.128, 12.168], [1.761, 5.754, 6.008], [8.176, 4.467, 11.314], [3.058, 3.122, 11.29], [8.563, 4.352, 5.176], [3.527, 5.84, 11.84], [5.712, 1.647, 7.56], [3.686, 8.096, 10.15], [5.797, 2.002, 5.989], [4.969, 3.05, 15.692], [2.737, 7.598, 7.789], [9.898, 2.016, 5.48], [8.146, 3.104, 24.064], [9.619, 10.102, 25.449], [4.981, 2.369, 18.514], [9.621, 3.103, 25.449], [1.782, 8.352, 24.346], [1.829, 8.122, 22.111], [0.415, 4.851, 25.816], [2.895, 6.602, 24.061], [6.705, 8.019, 18.821], [5.616, 6.604, 23.867], [8.474, 1.354, 25.877], [3.223, 4.853, 25.875], [8.144, 6.606, 24.065], [6.447, 1.395, 22.344], [0.77, 3.233, 21.64], [6.951, 9.082, 17.023], [0.414, 8.353, 25.819], [6.78, 9.231, 14.866], [5.615, 10.103, 23.868], [2.701, 6.319, 21.248], [1.722, 4.84, 22.265], [5.886, 6.566, 21.728], [0.369, 3.102, 23.861], [5.663, 1.352, 25.824], [2.897, 3.103, 24.061], [8.475, 8.355, 25.878], [4.369, 3.102, 25.451], [6.564, 8.589, 22.08], [7.032, 1.354, 24.353], [3.222, 1.354, 25.874], [4.375, 7.492, 20.791], [3.192, 10.208, 20.953], [7.034, 4.854, 24.351], [6.804, 3.066, 20.255], [7.965, 4.806, 20.374], [5.166, 10.431, 21.8], [0.366, 10.102, 23.862], [0.028, 0.465, 17.07], [0.367, 6.603, 23.862], [8.476, 4.855, 25.876], [1.078, 9.914, 21.598], [7.03, 8.354, 24.354], [1.784, 4.851, 24.346], [4.334, 1.822, 21.084], [4.956, 6.892, 18.688], [7.874, 8.738, 20.417], [9.565, 3.8, 20.951], [4.366, 10.102, 25.452], [0.989, 5.888, 19.978], [6.357, 10.355, 20.192], [8.063, 6.812, 20.899], [2.947, 1.323, 19.674], [1.783, 1.353, 24.345], [9.62, 6.603, 25.448], [6.956, 4.788, 22.245], [5.664, 4.852, 25.821], [1.994, 8.809, 16.179], [4.367, 6.601, 25.451], [5.618, 3.102, 23.867], [6.796, 1.364, 18.937], [1.516, 6.173, 17.3], [3.337, 5.563, 19.332], [3.222, 8.353, 25.873], [5.109, 8.208, 16.88], [0.414, 1.354, 25.817], [1.028, 0.432, 19.718], [9.72, 9.47, 20.868], [7.86, 2.024, 13.327], [5.489, 3.288, 21.788], [2.894, 10.103, 24.062], [8.143, 10.104, 24.065], [5.662, 8.353, 25.826], [8.658, 2.101, 18.548], [7.42, 6.095, 14.711], [9.575, 5.328, 16.258], [3.164, 0.366, 17.854], [6.03, 5.65, 19.913], [3.364, 9.248, 17.032], [2.85, 3.744, 17.409], [5.241, 5.324, 17.33], [10.26, 10.136, 18.524], [1.138, 3.925, 15.566], [4.334, 5.078, 21.91], [8.378, 3.047, 16.027], [9.92, 6.99, 14.065], [5.193, 9.1, 14.063], [8.623, 8.025, 16.406], [1.959, 3.038, 20.017], [4.776, 7.479, 13.995], [9.064, 3.534, 17.483], [4.128, 9.944, 15.215], [3.272, 8.171, 18.465], [0.321, 8.567, 18.308], [1.849, 4.443, 13.195], [2.535, 1.888, 14.511], [8.073, 4.767, 18.319], [8.366, 9.913, 18.614], [1.389, 1.346, 22.221], [0.331, 3.773, 18.01], [4.599, 3.65, 17.215], [1.326, 2.987, 14.207], [6.394, 0.43, 17.262], [1.652, 5.058, 18.528], [7.683, 8.789, 11.748], [8.888, 6.618, 15.333]]}, "structure_after_r2SCAN": {"cell_angstrom": [10.5, 10.5, 31.0], "elements": "O O O Si O Si Si Si Si O O O Si O O Si O O Si O Si O O Si O Si O Si O Si O O O O O Si O O Si O Si O O O O O O Si O O O O O O O Si O Si Si Si Si O Si O O O O O Si O O O O Hf O Hf Hf O O O O O O O O O Hf Hf O O O Hf O Hf O O O O Hf O Hf O O O Hf O Hf Hf O O O O Hf Hf Hf O Hf Hf O Hf O O O Hf Hf Hf O O O Hf O Hf O O O O O O O O Hf O O O O O O O O Mo O O Mo O O O O Mo O O O Mo O O O O O O O O O Mo Tc O Mo O Tc", "tags": "101001111001011111000011000010001111110101010010000100011110101101010100221221221222211121211122222122112111212212211112111122121221112121111222111111111111111111111111111111111", "positions_angstrom": [[3.5, 5.618, 9.396], [8.64, 5.703, 7.403], [2.025, 9.767, 9.052], [5.654, 4.928, 6.593], [6.681, 10.021, 8.702], [5.347, 0.352, 8.53], [9.433, 2.085, 12.773], [2.448, 4.638, 11.74], [1.961, 5.063, 9.065], [6.353, 4.644, 8.039], [8.553, 8.902, 7.284], [0.773, 2.196, 12.292], [1.719, 0.686, 8.384], [7.188, 0.93, 11.119], [8.062, 6.081, 11.62], [8.335, 10.276, 11.296], [4.366, 9.658, 7.98], [9.46, 0.509, 12.204], [2.967, 1.622, 5.814], [2.766, 3.223, 5.504], [8.082, 9.222, 8.782], [2.188, 3.916, 7.872], [7.783, 7.737, 9.44], [1.95, 1.893, 11.209], [8.873, 7.211, 5.255], [7.969, 4.474, 8.249], [9.904, 9.843, 5.243], [2.728, 4.519, 6.457], [9.305, 3.592, 12.037], [0.227, 0.651, 5.784], [0.451, 7.987, 6.625], [4.494, 1.259, 5.321], [6.768, 3.647, 11.524], [9.022, 10.013, 9.828], [8.497, 4.42, 9.727], [3.245, 8.77, 8.74], [1.461, 1.678, 9.672], [5.748, 6.829, 10.838], [8.563, 2.838, 5.862], [2.84, 0.645, 11.733], [8.208, 5.837, 5.832], [4.744, 0.765, 9.991], [2.876, 1.287, 7.409], [5.182, 1.786, 12.455], [8.455, 3.114, 7.475], [5.592, 3.574, 5.727], [10.103, 2.309, 14.318], [9.53, 8.482, 6.071], [0.432, 0.506, 7.4], [6.58, 5.996, 5.784], [1.726, 0.815, 5.122], [1.348, 4.814, 10.546], [4.114, 5.325, 6.718], [0.811, 6.047, 8.411], [7.326, 1.817, 5.446], [7.304, 7.373, 10.948], [4.906, 9.753, 12.386], [4.449, 0.616, 11.59], [4.164, 6.603, 10.552], [1.43, 6.865, 7.159], [6.728, 2.141, 12.151], [1.761, 5.754, 6.008], [8.159, 4.477, 11.302], [3.001, 3.159, 11.379], [8.563, 4.352, 5.176], [3.486, 5.879, 11.863], [5.712, 1.647, 7.56], [3.675, 8.104, 10.153], [5.797, 2.002, 5.989], [4.423, 4.14, 15.337], [2.737, 7.598, 7.789], [9.898, 2.016, 5.48], [7.792, 3.783, 24.183], [9.266, 10.782, 25.568], [5.66, 3.457, 17.852], [9.268, 3.782, 25.568], [1.429, 9.032, 24.464], [1.544, 8.811, 22.203], [0.062, 5.53, 25.935], [2.542, 7.282, 24.18], [6.514, 8.654, 18.93], [5.263, 7.284, 23.986], [8.121, 2.033, 25.996], [2.87, 5.532, 25.994], [7.79, 7.285, 24.184], [5.989, 2.086, 22.467], [0.466, 3.941, 21.781], [6.747, 9.676, 17.161], [0.061, 9.032, 25.938], [6.597, 9.664, 14.998], [5.262, 10.782, 23.987], [2.433, 6.98, 21.345], [1.402, 5.548, 22.389], [5.606, 7.217, 21.84], [0.015, 3.781, 23.98], [5.31, 2.031, 25.943], [2.544, 3.782, 24.179], [8.121, 9.034, 25.996], [4.016, 3.781, 25.57], [6.276, 9.263, 22.216], [6.679, 2.033, 24.472], [2.868, 2.033, 25.993], [4.107, 8.21, 20.973], [2.972, 11.047, 21.209], [6.68, 5.533, 24.47], [6.672, 3.718, 20.377], [7.708, 5.494, 20.444], [4.953, 11.009, 21.842], [0.013, 10.781, 23.981], [-0.103, 0.953, 17.177], [0.013, 7.282, 23.981], [8.122, 5.535, 25.995], [0.767, 10.589, 21.775], [6.677, 9.033, 24.473], [1.431, 5.53, 24.464], [4.393, 2.559, 20.508], [4.702, 7.594, 18.788], [7.631, 9.4, 20.549], [9.296, 4.494, 21.027], [4.013, 10.782, 25.571], [0.79, 6.488, 20.014], [6.277, 11.02, 20.36], [7.742, 7.474, 21.073], [2.618, 2.016, 19.789], [1.43, 2.032, 24.464], [9.266, 7.282, 25.567], [6.648, 5.408, 22.334], [5.31, 5.531, 25.94], [1.816, 9.613, 16.494], [4.013, 7.281, 25.57], [5.265, 3.781, 23.986], [6.64, 2.066, 19.013], [1.553, 6.693, 17.347], [3.15, 6.303, 19.487], [2.868, 9.032, 25.992], [4.899, 8.861, 16.991], [0.061, 2.033, 25.935], [0.781, 0.986, 19.849], [9.457, 10.102, 21.043], [7.821, 2.038, 13.327], [5.223, 3.93, 21.812], [2.541, 10.782, 24.18], [7.79, 10.783, 24.183], [5.309, 9.032, 25.945], [8.432, 2.762, 18.408], [7.864, 7.047, 14.509], [9.615, 6.167, 16.451], [3.052, 1.222, 17.966], [5.76, 6.323, 19.996], [3.269, 10.061, 17.165], [2.862, 4.226, 17.828], [4.926, 6.235, 17.239], [10.066, 10.66, 18.63], [1.049, 4.037, 15.693], [4.046, 5.721, 21.992], [8.4, 3.954, 15.916], [10.418, 8.031, 14.535], [5.02, 9.384, 14.227], [8.597, 8.818, 16.596], [1.683, 3.739, 20.196], [4.647, 7.752, 14.336], [8.924, 4.271, 17.506], [3.922, 10.372, 15.237], [3.183, 9.059, 18.666], [0.096, 9.062, 18.508], [1.699, 4.546, 13.196], [2.43, 2.077, 14.547], [7.948, 5.49, 18.39], [8.179, 10.572, 18.736], [1.059, 2.046, 22.334], [0.173, 4.395, 18.079], [4.488, 4.516, 16.994], [1.2, 3.153, 14.274], [6.024, 0.902, 17.528], [1.541, 5.615, 18.622], [7.668, 8.805, 11.748], [9.142, 7.523, 15.497]]}, "run_times": ["melt and quench of 2 cells with the learned potential PET-MAD, 64 runs (177 atoms): 2,484 to 8,202 s each on 4 vCPUs (AMD EPYC, Intel Xeon).", "r²SCAN relaxation, 128 runs (177 atoms): 149 to 1,150 s each on 16 vCPUs (AMD EPYC, Intel Xeon).", "HSE06 single point, 4 runs (177 atoms): 838 to 1,922 s each on 16 vCPUs (AMD EPYC, Intel Xeon)."]}